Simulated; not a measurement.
{"formula": "NaLi2TiCl6", "space_group": "P1", "property": "band gap", "method": {"name": "HSE06, without phonons or spin–orbit coupling", "program": "dft", "known_error": "In our tests on 44 magnetic insulators of 3d metals, HSE06 missed the measured gap, mostly an edge of absorption, by 0.7 eV on average, and was usually too wide."}, "notes": ["Excitations within a partly filled d shell can absorb light far below this gap.", "Coordinates of k are in the reciprocal axes of the conventional cell.", "The remaining notes are on the crystal's structure and ground state.", "r²SCAN+U can choose the wrong magnetic order, or give one to a crystal that really has none.", "A U can give moments to a compound with one d electron that really has none, as it does the metal SrVO₃, and VO₂, whose ions really pair.", "With a U, an order of the d orbitals can distort a crystal far more than it really does."], "caution": "The crystal's structure or ground state is in some doubt; see the notes after the results.", "values": {"band_gap_eV": 2.74, "gap_type": "direct", "valence_top_at": "zone-boundary point k = (0.5, −0.5, 0)", "conduction_bottom_at": "zone-boundary point k = (0.5, −0.5, 0)", "least_direct_gap_eV": 2.74, "sizes_of_the_largest_moments_within_atomic_spheres_μB": {"Ti": 0.83}}, "structure": {"cell": {"a": 6.394, "b": 6.428, "c": 6.994, "alpha": 90.49, "beta": 116.89, "gamma": 119.6}, "sites": [["Na", "1a", 0, 0, 0], ["Li", "1a", 0.5906, 0.2942, 0.8907], ["Li", "1a", 0.6173, 0.815, 0.4207], ["Ti", "1a", 0.9829, 0.4912, 0.4696], ["Cl", "1a", 0.1193, 0.2405, 0.6906], ["Cl", "1a", 0.1267, 0.4341, 0.2168], ["Cl", "1a", 0.4567, 0.8854, 0.69], ["Cl", "1a", 0.5252, 0.0967, 0.213], ["Cl", "1a", 0.789, 0.6933, 0.2156], ["Cl", "1a", 0.814, 0.5715, 0.6925]], "relaxed_in": "r²SCAN+U (U = 1.4 eV on Ti)", "starting_structure": "a calculated one from the Alexandria database"}, "ground_state": {"method": "r²SCAN+U", "program": "dft", "energy_above_hull_meV_per_atom": 11, "band_gap_eV": 1.75, "magnetic_order": "ferromagnetic", "kind_of_order_is_decided_in_this_method": false}, "notes_on_the_results": {"notes": ["Both edges belong to the majority spin.", "The remaining notes are on the crystal's structure and ground state.", "The crystal's relaxation began in space group R3 with 10 atoms in the primitive cell, and didn't keep that symmetry.", "The magnetic order is undecided, since the lowest states are too close to rank with confidence.", "The gap depends on the order: in r²SCAN+U and on the same k-points, another state, with opposed spins and no net moment, has a gap that is 0.12 eV wider."]}, "run_times": {"this_property": ["HSE06 single point with band energies (10 atoms, 48 k-points, bands at 4 k-points, spin-polarised): 52 s on 16 vCPUs (Intel Xeon)."]}}